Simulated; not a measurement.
{"formula": "CsAgFe2I8", "space_group": "P-3", "property": "magnetic ground state among collinear orders", "method": {"name": "r²SCAN+U+rVV10 (U = 2.5 eV on Fe)", "program": "dft", "known_error": "On oxides and halides with a U in our tests, it told rightly whether a magnet has a net moment or is an antiferromagnet in 158 of 184, missed measured ordered moments by 0.3 μB on average, and gave an order to 10 of 11 that really have none. Its competing phases and elements may have used any of our builds. Put on one zero, their energies agreed within 0.13 meV per atom in nine of ten, but about one magnetic run in fifty ended in another state."}, "notes": ["The moments are spins alone, and a site's is that within a sphere whose radius is about 0.4 of its atom's shortest bond.", "A label such as I1 counts that element's sites, in the structure's order.", "The values with spin–orbit coupling rest on a further run, with no atom moved and the spins started along c. All the others leave it out.", "In our tests on five chlorides and bromides, the gap in r²SCAN with a U was up to 1.5 eV too narrow.", "With spin–orbit coupling a gap in r²SCAN+U+rVV10 is usually too narrow, so it needn't be nearer the real one than the gap without."], "caution": "Some of these results are doubtful; see the notes after them.", "values": {"magnetic_order": "antiferromagnetic", "kind_of_order_is_decided_in_this_method": true, "net_moment_μB_per_formula_unit": 0.0, "site_moments_μB": {"Fe": [3.8, -3.8], "I1": [0.12, -0.12], "I2": [0.1, -0.1]}, "with_spin_orbit": {"sizes_of_spin_moments_μB": {"Fe": 3.78}}, "without_it_on_the_same_k_points": {"sizes_of_spin_moments_μB": {"Fe": 3.8}}, "list_of_orders": [{"order": "the ground state's order (spins opposed in 2/3 of the Fe–Fe pairs at 6.59 Å and 2/3 at 6.68 Å)", "energy_meV_per_magnetic_atom": -22}, {"order": "spins opposed in 1/3 of the Fe–Fe pairs at 6.59 Å and 2/3 at 6.68 Å", "energy_meV_per_magnetic_atom": -21}, {"order": "spins opposed in 2/3 of the Fe–Fe pairs at 6.59 Å and 1/3 at 6.68 Å", "energy_meV_per_magnetic_atom": -20}, {"order": "spins opposed in 1/3 of the Fe–Fe pairs at 6.59 Å and 1/3 at 6.68 Å", "energy_meV_per_magnetic_atom": -19.3}, {"order": "spins opposed in all of the Fe–Fe pairs at 6.59 Å and all at 6.68 Å", "energy_meV_per_magnetic_atom": -16.3}, {"order": "parallel spins", "energy_meV_per_magnetic_atom": 0}]}, "structure": {"cell": {"a": 7.237, "c": 10.283}, "sites": [["Cs", "1a", 0, 0, 0], ["Ag", "1b", 0, 0, 0.5], ["Fe", "2d", "1/3", "2/3", 0.2524], ["I", "2d", "1/3", "2/3", 0.004], ["I", "6g", -0.0064, 0.3308, 0.3277]], "relaxed_in": "r²SCAN+U+rVV10 (U = 2.5 eV on Fe)", "starting_structure": "a calculated one from the Alexandria database"}, "ground_state": {"method": "r²SCAN+U+rVV10", "program": "dft", "energy_above_hull_meV_per_atom": 38}, "notes_on_the_results": {"notes": ["By their coarse meshes of k-points, the list's energies can be several meV off.", "Spins are opposed in 2/3 of the Fe–Fe pairs at 6.59 Å and in 2/3 at 6.66 Å. The spins form alternating (110) layers, 3.6 Å apart. With its spins parallel, the net moment is 10.00 μB per formula unit, which counts the spin outside the spheres too.", "This is the lowest state found from nine collinear starts. The list's distances and energies, per Fe, are from rougher runs with fewer k-points, on the structure relaxed from parallel spins. With the two compared states relaxed and with the full k-points, this state lies 21 meV per Fe below parallel spins. The list leaves out further states, from −10.9 up.", "In its magnetic order, a distortion shifts atoms by up to 0.01 Å, which is averaged out in the structure that is given.", "The ground state's band edges weren't searched for again with spin–orbit coupling, so its gap with that may be too wide."]}}